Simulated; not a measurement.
{"material": "amorphous Ti₀.₈Mg₀.₂O₁.₈ on 4H-SiC", "family": "amorphous insulators on GaN and silicon carbide", "design": {"channel": "4H-SiC", "host": "Ti", "guest": "Mg", "share": 0.2, "nitrogen": 0}, "what": "one cell of amorphous Ti₀.₈Mg₀.₂O₁.₈", "formula": "Mg8Ti32O72", "method": "Quenched from the melt with the learned potential PET-MAD, which also gave the vibrations, and relaxed with its cell in r²SCAN (our DFT code). The gap with vibrations is from one snapshot, so its difference from the gap at rest is noisy. A gap is at Γ. It passes over one filled level for every 20 anions, and up to as many empty ones that are spread over fewer than ten atoms. The number of empty levels that are passed over is 0 in r²SCAN, 0 in HSE06, and in dielectric-dependent PBE0 0 at rest and 2 in the snapshot. So those four gaps may not all end on the same level. With no empty level passed over in each, and the same filled ones, the gaps would be 3.40, 4.62, 5.30 and 5.01 eV. Our DFT code is version 0.2.0, and VASP is version 6.6.1, in our patched build r10. PET-MAD gives forces in two ways, as the gradient of its energy and by a quicker direct prediction, which needn't agree with it. This cell was quenched with the gradient, and the glasses in the method's own check against measurements with the direct forces. The optical permittivity is from r²SCAN in VASP.", "check_against_measurements": {"summary": "Barriers for holes were compared with 18 photoemission values from three groups, mostly of simple oxides on GaN. A change of insulator within one group's values was 0.63 eV off, against 1.03 eV for predicting no change, but among the metal oxides alone it was hardly better than predicting no change. Barriers for electrons failed the same check (1.6 eV off, no better than no change), and oxynitrides, the interface's own dipole and the other properties are unchecked.", "properties": {"barrier for holes": {"bar": "missed, with an error in a change of 0.63 eV, where 0.5 was allowed and predicting no change gives 1.03", "least_change_taken_as_resolved": "0.65 eV"}}, "failed": {"barrier for electrons": "an error in a change of 1.63 eV, against a bar of 0.50 and 1.60 for predicting no change"}}, "known_limit": "Against 12 measured cases on GaN and SiC, ten of this method's conduction edges were within about 0.8 eV, as often high as low. MgO's was about 3 eV too low, and that of an oxide of Al and Ti 1.5 eV too high. So a change in the barrier for electrons between insulators was no better than predicting none.", "caveats": ["By our own rule, a cell is partly crystallised if its cations' strongest Bragg peak is over half a perfect crystal's. Glassy ones have 0.15 to 0.4 of it, and some lie between.", "The hybrid's gaps of these glasses can miss those of real films by about 2 eV either way. Silica's is 9.9 eV against a measured 8.9 (Afanas'ev and Stesmans, 2000), and MgO's barriers on GaN are 2.3 eV for holes and 0.1 for electrons, against a measured 1.2 and 2.8 (Supardan and colleagues, 2019)."], "quench_ps": 14.7, "partly_crystallised": false, "density_g_cm3": 3.194, "optical_permittivity_zz": 4.158, "gap_ev": {"r2scan": 3.405, "hse06": 4.624, "dielectric_dependent_pbe0": 5.299, "dielectric_dependent_pbe0_with_vibrations": 5.153}, "cations": {"Mg": {"anions_around": 5.0, "median_bond_angstrom": 2.041}, "Ti": {"anions_around": 5.031, "median_bond_angstrom": 1.892}}, "largest_force_left_ev_angstrom": 0.043, "structure_from_learned_potential": {"lattice_angstrom": [[11.434, 0.0, 0.0], [0.0, 11.434, 0.0], [0.0, 0.0, 11.434]], "sites_fractional": [["Mg", 0.9512, 0.0137, 0.1639], ["O", 0.682, 0.2168, 0.9222], ["Ti", 0.0056, 0.5615, 0.6991], ["O", 0.9264, 0.6082, 0.8234], ["Ti", 0.5936, 0.2882, 0.4873], ["Ti", 0.8849, 0.9221, 0.8738], ["Mg", 0.542, 0.4067, 0.2439], ["O", 0.0638, 0.4529, 0.9896], ["O", 0.5393, 0.632, 0.476], ["O", 0.3173, 0.187, 0.2545], ["O", 0.1403, 0.6562, 0.6624], ["Ti", 0.1521, 0.2993, 0.6582], ["Ti", 0.0065, 0.0205, 0.6655], ["O", 0.7903, 0.0978, 0.1673], ["O", 0.5877, 0.6705, 0.9278], ["O", 0.1809, 0.8903, 0.8855], ["O", 0.1801, 0.0362, 0.3841], ["Ti", 0.1917, 0.4112, 0.8988], ["O", 0.3572, 0.9918, 0.6064], ["Mg", 0.3461, 0.6462, 0.4144], ["O", 0.2531, 0.7823, 0.1116], ["O", 0.4067, 0.9763, 0.374], ["Mg", 0.8098, 0.7646, 0.6799], ["Ti", 0.5514, 0.3006, 0.0023], ["O", 0.8813, 0.3436, 0.2121], ["O", 0.4827, 0.5926, 0.7266], ["O", 0.3243, 0.5592, 0.5611], ["O", 0.8545, 0.9256, 0.2798], ["O", 0.2503, 0.7907, 0.4663], ["O", 0.7579, 0.8132, 0.8497], ["Ti", 0.7952, 0.2512, 0.1269], ["Ti", 0.2575, 0.919, 0.7497], ["O", 0.3333, 0.7791, 0.7307], ["O", 0.9648, 0.9221, 0.0093], ["O", 0.7242, 0.6261, 0.6153], ["Ti", 0.5841, 0.5382, 0.6137], ["Ti", 0.5136, 0.0923, 0.3446], ["O", 0.9452, 0.6615, 0.5757], ["Ti", 0.858, 0.1802, 0.8791], ["O", 0.909, 0.4512, 0.6163], ["O", 0.6395, 0.5429, 0.2555], ["O", 0.1098, 0.9374, 0.1758], ["Ti", 0.0899, 0.457, 0.377], ["Mg", 0.4527, 0.0042, 0.0536], ["O", 0.0772, 0.1712, 0.6388], ["O", 0.452, 0.1695, 0.9716], ["Mg", 0.0405, 0.3208, 0.119], ["Ti", 0.28, 0.9497, 0.4665], ["Ti", 0.3935, 0.722, 0.1235], ["Ti", 0.4736, 0.5649, 0.8974], ["O", 0.442, 0.3506, 0.1183], ["Ti", 0.2932, 0.1654, 0.944], ["O", 0.6629, 0.8223, 0.3084], ["O", 0.1486, 0.3806, 0.5056], ["Ti", 0.6297, 0.8221, 0.9531], ["Ti", 0.306, 0.3357, 0.2064], ["Ti", 0.3988, 0.1413, 0.6543], ["O", 0.5769, 0.2618, 0.3338], ["Ti", 0.7373, 0.0329, 0.5465], ["O", 0.6606, 0.3374, 0.1178], ["O", 0.1511, 0.6049, 0.3996], ["O", 0.5269, 0.419, 0.9054], ["O", 0.5526, 0.0432, 0.1932], ["O", 0.6547, 0.0394, 0.3988], ["O", 0.296, 0.5269, 0.8387], ["O", 0.1431, 0.9334, 0.6315], ["O", 0.2365, 0.3075, 0.0312], ["O", 0.1005, 0.4352, 0.75], ["O", 0.3667, 0.4248, 0.3261], ["O", 0.3967, 0.5897, 0.036], ["O", 0.4848, 0.1648, 0.5084], ["O", 0.7206, 0.2145, 0.5632], ["O", 0.5485, 0.9612, 0.8986], ["O", 0.7727, 0.0368, 0.8884], ["Ti", 0.828, 0.5527, 0.5032], ["O", 0.8627, 0.5715, 0.0918], ["O", 0.9376, 0.8772, 0.7269], ["Ti", 0.1869, 0.0731, 0.2226], ["Ti", 0.1267, 0.8504, 0.0352], ["O", 0.2726, 0.0566, 0.0566], ["O", 0.4415, 0.6924, 0.2772], ["O", 0.9375, 0.4907, 0.3812], ["O", 0.7717, 0.8659, 0.5287], ["O", 0.9715, 0.0723, 0.8203], ["O", 0.5024, 0.405, 0.5421], ["O", 0.1445, 0.3949, 0.2397], ["O", 0.0564, 0.7098, 0.0173], ["O", 0.307, 0.2687, 0.6185], ["O", 0.5177, 0.1813, 0.7452], ["O", 0.8945, 0.0532, 0.5603], ["Ti", 0.6179, 0.0838, 0.8273], ["Ti", 0.3033, 0.6245, 0.6994], ["O", 0.4844, 0.8329, 0.0621], ["O", 0.9149, 0.246, 0.0098], ["O", 0.7107, 0.876, 0.08], ["O", 0.7888, 0.6559, 0.3766], ["Ti", 0.7821, 0.3478, 0.6449], ["O", 0.6658, 0.4216, 0.7093], ["Ti", 0.9664, 0.5868, 0.9854], ["Ti", 0.6994, 0.9561, 0.2158], ["Ti", 0.8335, 0.8147, 0.3911], ["Mg", 0.8154, 0.5095, 0.2425], ["O", 0.9973, 0.8053, 0.4174], ["O", 0.7206, 0.4304, 0.4905], ["O", 0.311, 0.0721, 0.8028], ["O", 0.0648, 0.1583, 0.1873], ["Mg", 0.3349, 0.3959, 0.4974], ["O", 0.6677, 0.0183, 0.6851], ["O", 0.2081, 0.2684, 0.8253], ["Ti", 0.5988, 0.6718, 0.3348], ["Ti", 0.0998, 0.7226, 0.4986], ["O", 0.8646, 0.2777, 0.7618]]}, "structure_after_r2scan": {"lattice_angstrom": [[11.619, 0.039, 0.212], [0.039, 11.416, -0.1], [0.212, -0.1, 11.285]], "sites_fractional": [["Mg", 0.9505, 0.0154, 0.1599], ["O", 0.6767, 0.2175, 0.9113], ["Ti", 0.0072, 0.5606, 0.7051], ["O", 0.9368, 0.6075, 0.8386], ["Ti", 0.5967, 0.2883, 0.4857], ["Ti", 0.8814, 0.92, 0.8756], ["Mg", 0.5409, 0.4079, 0.2458], ["O", 0.0639, 0.4465, 0.9967], ["O", 0.5505, 0.6364, 0.4828], ["O", 0.2966, 0.2044, 0.2544], ["O", 0.1403, 0.6559, 0.6675], ["Ti", 0.1549, 0.2947, 0.6588], ["Ti", 0.0057, 0.017, 0.6639], ["O", 0.7921, 0.0942, 0.1676], ["O", 0.5836, 0.668, 0.923], ["O", 0.1778, 0.8927, 0.8825], ["O", 0.1796, 0.0366, 0.3794], ["Ti", 0.1925, 0.4104, 0.9002], ["O", 0.3469, 0.9947, 0.597], ["Mg", 0.3229, 0.6312, 0.399], ["O", 0.2623, 0.7999, 0.1089], ["O", 0.4089, 0.9808, 0.3622], ["Mg", 0.8075, 0.77, 0.6741], ["Ti", 0.5499, 0.3015, 0.001], ["O", 0.8693, 0.3426, 0.2233], ["O", 0.4779, 0.5906, 0.7246], ["O", 0.3242, 0.5605, 0.5572], ["O", 0.8567, 0.9179, 0.2714], ["O", 0.249, 0.7911, 0.4552], ["O", 0.7561, 0.8117, 0.8438], ["Ti", 0.7883, 0.2503, 0.1351], ["Ti", 0.254, 0.9183, 0.7427], ["O", 0.3327, 0.7817, 0.7243], ["O", 0.9643, 0.9123, 0.0071], ["O", 0.7247, 0.6264, 0.6233], ["Ti", 0.587, 0.5398, 0.611], ["Ti", 0.5253, 0.0895, 0.3448], ["O", 0.9457, 0.6628, 0.586], ["Ti", 0.8508, 0.1787, 0.8783], ["O", 0.9048, 0.4532, 0.6268], ["O", 0.6395, 0.5421, 0.2605], ["O", 0.1066, 0.9444, 0.1717], ["Ti", 0.0919, 0.4583, 0.3842], ["Mg", 0.4552, 0.0046, 0.0562], ["O", 0.0894, 0.1601, 0.6415], ["O", 0.4559, 0.1679, 0.9698], ["Mg", 0.0246, 0.3257, 0.1282], ["Ti", 0.2815, 0.9492, 0.4535], ["Ti", 0.3941, 0.7278, 0.1259], ["Ti", 0.4692, 0.5646, 0.8953], ["O", 0.4439, 0.3514, 0.1229], ["Ti", 0.2987, 0.1673, 0.9428], ["O", 0.6661, 0.816, 0.3045], ["O", 0.1511, 0.3759, 0.5085], ["Ti", 0.6296, 0.8188, 0.9499], ["Ti", 0.2993, 0.3485, 0.203], ["Ti", 0.3973, 0.1399, 0.6526], ["O", 0.58, 0.2602, 0.3298], ["Ti", 0.7464, 0.0351, 0.5424], ["O", 0.6586, 0.3376, 0.1133], ["O", 0.1441, 0.608, 0.4106], ["O", 0.5205, 0.418, 0.9039], ["O", 0.5618, 0.0434, 0.1889], ["O", 0.661, 0.0341, 0.3946], ["O", 0.2933, 0.5271, 0.8379], ["O", 0.1377, 0.9181, 0.6269], ["O", 0.2508, 0.3169, 0.0274], ["O", 0.1012, 0.4316, 0.7512], ["O", 0.3546, 0.4431, 0.327], ["O", 0.3902, 0.5939, 0.0375], ["O", 0.4895, 0.1634, 0.5065], ["O", 0.7237, 0.2135, 0.5527], ["O", 0.5499, 0.9572, 0.8981], ["O", 0.7692, 0.0353, 0.8952], ["Ti", 0.8323, 0.5544, 0.5119], ["O", 0.8716, 0.5726, 0.1075], ["O", 0.9338, 0.8773, 0.7233], ["Ti", 0.1806, 0.0821, 0.2193], ["Ti", 0.128, 0.85, 0.0353], ["O", 0.276, 0.0634, 0.0598], ["O", 0.438, 0.6909, 0.2808], ["O", 0.9419, 0.4833, 0.3898], ["O", 0.773, 0.8664, 0.5242], ["O", 0.9671, 0.0687, 0.8228], ["O", 0.5045, 0.4083, 0.533], ["O", 0.138, 0.4023, 0.2364], ["O", 0.0725, 0.7024, 0.0322], ["O", 0.3116, 0.2716, 0.6203], ["O", 0.5163, 0.1725, 0.7406], ["O", 0.9005, 0.0534, 0.5564], ["Ti", 0.6168, 0.0829, 0.8269], ["Ti", 0.3022, 0.6248, 0.6983], ["O", 0.4918, 0.8343, 0.0706], ["O", 0.9022, 0.251, 0.0107], ["O", 0.7164, 0.87, 0.0733], ["O", 0.8001, 0.6517, 0.3797], ["Ti", 0.7806, 0.3456, 0.6429], ["O", 0.6607, 0.4153, 0.7075], ["Ti", 0.9759, 0.5862, 0.9987], ["Ti", 0.7045, 0.9498, 0.2118], ["Ti", 0.8392, 0.8101, 0.3866], ["Mg", 0.8138, 0.5103, 0.2563], ["O", 0.996, 0.8091, 0.4258], ["O", 0.7252, 0.4329, 0.4906], ["O", 0.3141, 0.0695, 0.8018], ["O", 0.0572, 0.1634, 0.1847], ["Mg", 0.3373, 0.3963, 0.4978], ["O", 0.6796, 0.0199, 0.685], ["O", 0.2069, 0.265, 0.8277], ["Ti", 0.5913, 0.6745, 0.3341], ["Ti", 0.0992, 0.7362, 0.511], ["O", 0.8611, 0.2649, 0.7514]]}, "run_times": ["r²SCAN and HSE06 on the channel's crystal in our DFT code (8 atoms): 8 s on 16 vCPUs (Intel Xeon).", "melt and quench of the insulator on the channel with PET-MAD, 10 runs (278 atoms): 1,102 to 1,633 s each on 16 vCPUs (AMD EPYC).", "r²SCAN relaxation of the stack in our DFT code, 10 runs (374 atoms): 204 to 408 s each on 16 vCPUs (AMD EPYC, Intel Xeon).", "melt, quench and vibrations of the glass with PET-MAD, on its energy's gradient, 6 runs (112 atoms): 3,389 to 3,676 s each on 4 vCPUs (AMD EPYC).", "r²SCAN relaxation of the glass in our DFT code, 6 runs (112 atoms): 156 to 773 s each on 16 vCPUs (AMD EPYC).", "levels of the glass in our DFT code, once with HSE06 and twice with dielectric-dependent PBE0, 6 runs (112 atoms): 313 to 593 s each on 16 vCPUs (AMD EPYC, Intel Xeon)."]}